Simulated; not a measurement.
{"subject": "Diffusion of one Cu adatom on Cu(111) with Ni in a quarter of its top layer", "series": ["Adatoms on Cu(111) with Ni in a quarter of its top layer, in which the adatom changes", "Cu adatoms on Cu(111), with a solute in a quarter of its top layer, in which the solute changes"], "substrate": "The cell has Cu₆₀Ni₄ and one adatom, in 10.07 × 10.07 Å at 60°, and is 21.7 Å high. It was cut from the fcc crystal (a = 3.561 Å in r²SCAN+rVV10), with close-packed rows along x, and its lowest 32 atoms are held. The added element's arrangement is a chosen model, p(2×2), and wasn't compared with others, such as mixed, clustered or misfitted ones. The clean slab was relaxed in each semilocal method, also from one random shake, which found nothing lower by over 0.02 eV. No other reconstruction was tried, whatever the real face does.", "method": {"r²SCAN+rVV10": "Plane-wave PAW in the DFT code, with a cutoff of 510 eV (the middle of a smooth one), 3 × 3 k-points centred on Γ, Gaussian smearing of 0.15 eV extrapolated to zero, and a dipole correction. Sites and saddles were run without spin, unless a test of each found a lower magnetic state. Each site and saddle is converged to 0.03 eV/Å on DFT's own forces, and each saddle's DFT curvature along its path is negative or nearly zero, unless a doubt says otherwise. Forces had an SCF tolerance of 1e-6 eV an atom, which is looser than the default. Each energy had the default, and the program's search for lower electronic states.", "PBEsol": "Converged in the same way at its own lattice constant (+0.1%), with a cutoff of 420 eV. Its points began at r²SCAN+rVV10's, and it had no search of its own for other sites or paths.", "RPBE": "Converged in the same way at its own lattice constant (+3.2%), with a cutoff of 420 eV. Its points began at r²SCAN+rVV10's, and it had no search of its own for other sites or paths.", "search": "The learned potential PET-OMat-S v1.0.0 and then PET-MAD-S v1.6.0, corrected to this case's 13 r²SCAN+rVV10 points, proposed the structures. From 10 unlike places it found 4 sites and traced 6 paths between sites, and 6 exchanges with one surface atom, of which DFT followed the lowest if it came within about 0.6 eV of the hops. Every energy here is DFT's, but which sites a saddle joins, and the stability of each point in other directions, rest on that corrected potential. An exchange that DFT didn't follow can still end far below the adatom's lowest site.", "left_out": "The energies have no zero-point or thermal part, and no spin–orbit coupling. The cell is neutral, and the surface has no defects but those named."}, "known_errors": ["No measurement on a strained, capped, alloyed or partly covered metal was compared. Against 87 measured barriers on flat faces, mostly of metals, r²SCAN+rVV10's median error is 26% (0.08 eV), more often too high than too low, which misses our mark of 20%. Between cases that share an adatom or a substrate and differ by over 0.1 eV, it has the right order in 169 of 186 pairs, with a mean error of 47% of the mean difference. The measurements have errors too, and those of different laboratories sometimes differ severalfold. On the 67 that all three have, the median errors are 25% in r²SCAN+rVV10, 26% in PBEsol and 19% in RPBE.", "Against 26 measured adsorption energies of metal atoms, nearly all on metals, r²SCAN+rVV10's median error is 26% (0.53 eV; always guessing the measured median gives 15%), and it binds too strongly in 21. That misses our mark of 10%.", "A harder search from other starts, begun on another potential, was made for 24 random cases of this sort. It changed none of 31 barriers by over 0.03 eV, and 2 more had a value in only one of the searches. Rearranged structures are only met by chance, and it met one over 0.1 eV below the usual search's lowest in 1 of those cases. In one its lowest site was 1.6 eV (20%) higher.", "In 15 random cases on flat metals, two more layers with a finer k-mesh and more vacuum changed barriers by a mean of 0.01 eV (2% of their mean size) and at most 0.03 eV, and adsorption energies by a mean of 0.04 eV (1% or less of their mean size) and at most 0.14 eV. In 1 case the larger cell gave no barrier. In one more the two cells' lowest sites were unlike structures, 2.8 eV apart.", "In 11 random cases on flat metals, a wider cell changed barriers by a mean of 0.01 eV (3% of their mean size) and at most 0.07 eV, and adsorption energies by a mean of 0.04 eV (1% of their mean size) and at most 0.11 eV. In one more the two cells' lowest sites were unlike structures, 1.1 eV apart."], "meanings": "An adsorption energy is from the clean slab and the free atom, and is negative where the atom binds. A barrier for hopping is the highest saddle on the lowest route that was found from the adatom's lowest site to a copy of it, less that site's energy. A structure counts as rearranged, and not as a site, if an atom of the slab has left its place, or if the adatom lies over 2 Å below where it would touch the slab from above (by covalent radii).", "energies_eV": {"barrier for hopping, in the easiest direction": {"r²SCAN+rVV10": 0.198, "PBEsol": 0.195, "RPBE": 0.182}, "adsorption energy": {"r²SCAN+rVV10": -3.265, "PBEsol": -3.197, "RPBE": -2.399}}, "agreement_between_methods": ["The barrier for hopping spans 0.016 eV among these 3 methods, or 8% of their mean size.", "The adsorption energy spans 0.866 eV among these 3 methods, or 29% of their mean size.", "They agree on the sign of each energy that more than one of them gives."], "rates_per_second": {"about": "At 25, 100, 250 and 400 °C, for crossing one copy of that saddle from the site that its barrier counts from, by transition-state theory with no tunnelling or recrossing. Every method takes r²SCAN+rVV10's prefactors, which treat the adatom alone, on a held slab, as a quantum harmonic oscillator. The prefactors haven't been checked against measurements, and an error of 0.1 eV in a barrier changes a rate 49-fold at 25 °C and 5.6-fold at 400 °C.", "hopping, in the easiest direction": {"prefactor": "1.9e12, 1.9e12, 1.9e12, 1.9e12 (from vibrations of 2.3, 3.0 and 5.9 THz at the site, and 3.7 and 5.8 THz across the saddle)", "r²SCAN+rVV10": "8.7e8, 4.1e9, 2.4e10, 6.4e10", "PBEsol": "9.8e8, 4.5e9, 2.6e10, 6.7e10", "RPBE": "1.6e9, 6.7e9, 3.4e10, 8.4e10", "fastest_over_slowest": "1.9, 1.6, 1.4, 1.3"}}, "routes_in_r²SCAN+rVV10": {"barrier for hopping, in the easiest direction": "Routes of this height span the whole plane. On the corrected potential one of them has 4 moves, of 1.2, 1.7, 1.7 and 1.2 Å, and advances by (5.0, 0.0) Å."}, "sites_and_saddles_in_r²SCAN+rVV10": {"lowest site": {"place": "0.2 Å from an fcc hollow (above no atom of the second layer)", "nearest_neighbours_A": "1 Ni at 2.28, 2 Cu at 2.38", "height_over_the_clean_slab's_outermost_atom_A": 1.77, "most_displaced_atom_of_the_slab": "Ni, by 0.07 Å", "adatom's_Bader_charge_e": 0.06, "adatom's_Hirshfeld_moment_muB": 0.0, "change_in_the_work_function_eV": -0.39, "atoms_around_the_adatom_A": "Cu 0.00 0.00 0.00; Ni 1.10 -0.63 -1.90; Cu -0.21 1.59 -1.76; Cu -1.48 -0.62 -1.76; Cu 2.30 1.56 -1.73; Cu -0.20 -2.77 -1.73; Cu -2.73 1.57 -1.76; Cu 3.58 -0.62 -1.77; Cu 2.32 -2.79 -1.77; Cu 1.06 0.85 -3.82; Cu -0.21 -1.34 -3.82; Cu -1.46 0.84 -3.81"}, "saddle of the hop": {"energy_over_the_lowest_site_eV": 0.198, "place": "a bridge", "nearest_neighbours_A": "2 Cu at 2.29, 1 Cu at 2.62", "height_over_the_clean_slab's_outermost_atom_A": 1.78, "most_displaced_atom_of_the_slab": "Cu, by 0.11 Å", "adatom's_Bader_charge_e": 0.07, "adatom's_Hirshfeld_moment_muB": 0.0, "change_in_the_work_function_eV": -0.39, "adatom's_rough_share_of_the_motion_along_the_path": 0.95, "atoms_around_the_adatom_A": "Cu 0.00 0.00 0.00; Cu 0.55 1.22 -1.85; Cu -0.78 -1.09 -1.85; Cu 1.73 -1.00 -1.71; Ni -1.95 1.13 -1.80; Ni 0.52 -3.22 -1.86; Ni 3.05 1.16 -1.86; Cu -3.27 -1.03 -1.77; Cu -0.74 3.35 -1.77; Cu -0.74 0.43 -3.84"}, "other site 1": {"energy_over_the_lowest_site_eV": 0.003, "place": "0.2 Å from an hcp hollow (above an atom of the second layer)", "nearest_neighbours_A": "1 Ni at 2.28, 2 Cu at 2.38", "height_over_the_clean_slab's_outermost_atom_A": 1.77, "most_displaced_atom_of_the_slab": "Ni, by 0.07 Å", "adatom's_Bader_charge_e": 0.06, "adatom's_Hirshfeld_moment_muB": 0.0, "change_in_the_work_function_eV": -0.39, "atoms_around_the_adatom_A": "Cu 0.00 0.00 0.00; Ni -1.09 0.63 -1.90; Cu 1.49 0.61 -1.76; Cu 0.22 -1.60 -1.76; Cu 0.20 2.77 -1.74; Cu -2.30 -1.56 -1.74; Cu 2.73 -1.58 -1.76; Cu 0.21 -0.12 -3.83; Cu -2.31 2.79 -1.77; Cu -3.57 0.60 -1.77"}}, "clean_surface": {"work_function_eV": {"r²SCAN+rVV10": 5.0, "PBEsol": 5.02, "RPBE": 4.66}, "top_layer's_d_band_centre_from_the_Fermi_level_eV": {"r²SCAN+rVV10": {"Cu": -2.49, "Ni": -1.05}}}, "free_atom": {"moment_muB": {"r²SCAN+rVV10": 1.0, "PBEsol": 1.0, "RPBE": 1.0}}, "run_times": ["r²SCAN+rVV10 relaxation of a bulk metal in the DFT code (1 atoms): 8 s on 8 vCPUs (AMD EPYC).", "r²SCAN+rVV10 relaxation of a clean slab (64 atoms): 502 s on 16 vCPUs (AMD EPYC).", "search for sites and paths on the learned potential PET-OMat-S v1.0.0 (65 atoms): 128 s on 8 vCPUs (Intel Xeon).", "r²SCAN+rVV10 single points that steer the search in the DFT code, 3 runs (65 atoms): 68 to 253 s each on 16 vCPUs (AMD EPYC).", "search for sites and paths on the learned potential PET-MAD-S v1.6.0, corrected to the DFT points so far, 3 runs (65 atoms): 231 to 695 s each on 8 vCPUs (AMD EPYC).", "r²SCAN+rVV10 points that settle a minimum, and its search for lower states, in the DFT code, 2 runs (65 atoms): 747 to 883 s each on 16 vCPUs (Intel Xeon).", "r²SCAN+rVV10 points that settle a saddle, and its search for lower states, in the DFT code (65 atoms): 830 s on 16 vCPUs (AMD EPYC).", "r²SCAN+rVV10 single point of a clean slab, with the search for lower states, in the DFT code (64 atoms): 1,170 s on 16 vCPUs (AMD EPYC).", "r²SCAN+rVV10 states of a free atom in the DFT code (1 atoms): 30 s on 8 vCPUs (AMD EPYC).", "r²SCAN+rVV10 single points for the adatom's vibrations in the DFT code, 2 runs (65 atoms): 261 to 286 s each on 16 vCPUs (AMD EPYC).", "PBEsol relaxation of a bulk metal in the DFT code (1 atoms): 7 s on 8 vCPUs (AMD EPYC).", "PBEsol relaxation of a clean slab, 2 runs (64 atoms): 30 to 295 s each on 16 vCPUs (AMD EPYC).", "PBEsol single point of a clean slab, with the search for lower states, in the DFT code (64 atoms): 412 s on 16 vCPUs (Intel Xeon).", "PBEsol states of a free atom in the DFT code (1 atoms): 11 s on 8 vCPUs (AMD EPYC).", "PBEsol points that settle a minimum, and its search for lower states, in the DFT code, 2 runs (65 atoms): 251 to 254 s each on 16 vCPUs (AMD EPYC).", "PBEsol points that settle a saddle, and its search for lower states, in the DFT code (65 atoms): 324 s on 16 vCPUs (Intel Xeon).", "RPBE relaxation of a bulk metal in the DFT code (1 atoms): 6 s on 8 vCPUs (AMD EPYC).", "RPBE relaxation of a clean slab, 2 runs (64 atoms): 35 to 287 s each on 16 vCPUs (AMD EPYC).", "RPBE single point of a clean slab, with the search for lower states, in the DFT code (64 atoms): 261 s on 16 vCPUs (AMD EPYC).", "RPBE states of a free atom in the DFT code (1 atoms): 11 s on 8 vCPUs (AMD EPYC).", "RPBE points that settle a minimum, and its search for lower states, in the DFT code, 2 runs (65 atoms): 256 to 345 s each on 16 vCPUs (AMD EPYC).", "RPBE points that settle a saddle, and its search for lower states, in the DFT code (65 atoms): 346 s on 16 vCPUs (AMD EPYC)."]}